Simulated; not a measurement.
{"formula": "TlCuMnTe2Se", "space_group": "P2_1/m", "property": "band gap", "method": {"name": "HSE06, without phonons or spin–orbit coupling", "program": "dft", "known_error": "In our tests HSE06 left no gap in two magnets that are measured to have one of about 1 eV or more."}, "notes": ["The calculation keeps the crystal's symmetry, so it could miss a gap that needs orbitals or charges to order, or atoms to pair.", "The remaining notes are on the crystal's structure and ground state.", "Without a U, r²SCAN+rVV10 can turn an insulating sulfide or selenide with moments into a metal, as r²SCAN did GaV₄S₈ in our tests, though most such metals had no gap in HSE06 either.", "r²SCAN+rVV10 can give a metal moments that are too large, or that the real one lacks, and can choose the wrong order."], "structure": {"cell": {"a": 8.351, "b": 3.913, "c": 9.755, "beta": 110.05}, "sites": [["Tl", "2e", 0.2471, 0.25, 0.2393], ["Cu", "2e", 0.4305, 0.25, 0.9132], ["Mn", "2e", 0.8306, 0.25, 0.3564], ["Te", "2e", 0.3984, 0.25, 0.6373], ["Te", "2e", 0.758, 0.25, 0.0569], ["Se", "2e", 0.9626, 0.25, 0.6312]], "relaxed_in": "r²SCAN+rVV10", "starting_structure": "a calculated one from the Open Quantum Materials Database"}, "values": {"band_gap_eV": 0.0}, "ground_state": {"method": "r²SCAN+rVV10", "program": "dft", "energy_above_hull_meV_per_atom": 44, "band_gap_eV": 0.0, "band_gap_with_spin_orbit_eV": 0.0, "magnetic_order": "ferromagnetic"}, "notes_on_the_results": {"notes": ["Neither spin has a gap at the Fermi level in HSE06."]}, "run_times": {"this_property": ["HSE06 single point with band energies (12 atoms, 48 k-points, bands at 10 k-points, spin-polarised): 15 min on 16 vCPUs (Intel Xeon).", "PBEsol+U single point, 2 runs (12 atoms, 12 k-points, spin-polarised): 6 to 24 s each on 4 vCPUs.", "PBEsol+U search for the lowest filling of the orbitals (12 atoms, 12 k-points, spin-polarised, light settings): 27 s on 4 vCPUs (Intel Xeon).", "HSE06 single point with band energies (12 atoms, 48 k-points, bands at 10 k-points, spin-polarised): 4.1 min on 16 vCPUs (Intel Xeon).", "Together these used 5.1 vCPU-hours."]}}